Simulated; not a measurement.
{"fragment": "CH2NH", "formula": "CH3N", "face": "tetragonal WSi₂(112)", "about": "Part of a network of reactions for the thermal atomic layer deposition of WSi2 on itself. The slab was cut from the crystal at rev-vdW-DF2's lattice (a = 3.226, c = 7.858 Å), and is 8.4 Å thick, with its lowest 57% of atoms held and Si outermost. In rev-vdW-DF2 it had the lowest surface energy of 19 endings of 9 low-index faces that aren't polar, each in its smallest cell, at chemical potentials midway between those of the film's equilibria with its two neighbouring solids. In rev-vdW-DF2's tests of this slab with Cl, CO and an adatom, a finer k-mesh than the energies' moved an energy of adsorption by up to 0.005 eV (0.3%), a wider cell (where the site was the same) by 0.04 eV (2.4%), and more held layers by 0.09 eV (5.5%), where the percentages are of those energies' mean size. Its outer atoms shift off their symmetric places, in patterns that lie within 0.02 eV a cell of one another. The film is taken to be this form of the crystal, though it may grow in another, or be amorphous.", "method": "Plane-wave PAW DFT. rev-vdW-DF2 made the structures and vibrations, from starts that learned potentials proposed, and r²SCAN+rVV10, optB88-vdW and RPBE are single points on those structures. optB88-vdW is close kin to rev-vdW-DF2, so their agreement shows little, and RPBE has no dispersion, so it binds large fragments too weakly. A star marks what is adsorbed. Each fragment is alone in its cell on a clean face, where a film that grows is crowded and rough. Energies are electronic, with no zero-point energy unless they say so. The slab is W24Si60, with its lowest 48 atoms held, in a cell of 1.24 nm² by 25 Å, with a dipole correction. Its k-mesh is 2×2 shifted for structures and 3×3 for energies, which are extrapolated from a Gaussian smearing of 0.2 eV. Each energy had a search for lower electronic states. rev-vdW-DF2's also tested for a magnet, and the other methods have spin only where it found one. Free molecules and solids were relaxed in rev-vdW-DF2 too, in cells and meshes of their own, and each method has one cutoff for them and the slab. Atoms count as bonded within 1.22 times the sum of their covalent radii plus 0.1 Å, and hollows of different stacking aren't told apart. Wavenumbers are with the slab held still, so by the reduced mass the stretch of a bond to one of its atoms is too low, by up to about half where that atom is much the lighter.", "search": "The learned potential PET-MAD relaxed 40 starts, which were made by docking it at random sites. It then tried 16 changes to the lowest. Another learned potential relaxed 96 more starts. DFT relaxed 2 of the proposed structures.", "known_errors": ["Against 9 binding energies of H, O and small molecules on Ru, Rh and Ir, derived from measurements, the mean absolute error was 0.33 eV (29% of the mean size) in rev-vdW-DF2, 0.49 (43%) in r²SCAN+rVV10, 0.33 (29%) in optB88-vdW and 0.29 (25%) in RPBE. In rev-vdW-DF2, all of them were too strong. RPBE's error is mostly that of NH₃ and two alkanes, which it binds too weakly or not at all. In rev-vdW-DF2, 7 differences between them of over 0.2 eV (0.61 on average) were 25% off, and 100% had the right sign. So rev-vdW-DF2 missed our pass mark (0.2 eV and 25%, with differences under 50% off and 85% right in sign). Trends between faces are barely tested. No measured case had a halogen, a precursor or a large ligand, or was on Mo or a compound.", "A random 75 early fragments were searched again, about three times as hard and from another seed. In rev-vdW-DF2 that found a state over 0.1 eV lower (3% of a mean formation energy) in 6 of them, by at most 0.8 eV. The larger ones among them had had about 50 to 65 starts on PET-MAD, where later ones have 112."], "adsorption_energy_eV": {"reaction": "CH2NH(g) → CH2NH*", "rev-vdW-DF2": -1.84, "r²SCAN+rVV10": -2.08, "optB88-vdW": -1.83, "RPBE": -1.2, "range": "0.88 eV, 51% of their mean size (0.25 eV without RPBE)", "signs": "agree"}, "formation_energy_eV": {"reaction": "CH4(g) + NH3(g) → CH2NH* + 2 H2(g)", "rev-vdW-DF2": 0.57, "r²SCAN+rVV10": 0.61, "optB88-vdW": 0.51, "RPBE": 1.26, "range": "0.75 eV, 102% of their mean size (0.10 eV without RPBE)", "signs": "agree"}, "desorption": {"about": "Whole, by detailed balance with an ideal gas, assuming that every collision sticks with no barrier, on 15 sites a nm². It may react sooner. The adsorbate's atoms vibrate harmonically on a rigid slab, with imaginary modes and those under 50 cm⁻¹ raised to that, which understates the entropy of what is loosely bound.", "°C": [200, 300, 400], "rev-vdW-DF2_zero_point_change_on_adsorbing_eV": 0.07, "free_energy_of_adsorption_at_10_Pa_eV": {"rev-vdW-DF2": [-0.51, -0.24, 0.02], "r²SCAN+rVV10": [-0.75, -0.48, -0.22], "optB88-vdW": [-0.5, -0.24, 0.03], "RPBE": [0.13, 0.4, 0.66]}, "log10_rate_constant_per_s": {"rev-vdW-DF2": [-1.2, 2.0, 4.3], "r²SCAN+rVV10": [-3.8, -0.1, 2.5], "optB88-vdW": [-1.2, 2.0, 4.3], "RPBE": [5.6, 7.6, 9.1], "range": [9.4, 7.7, 6.6], "range_without_RPBE": [2.6, 2.1, 1.8]}}, "in_rev-vdW-DF2": {"bonded": "C to 1 Si; N to 1 Si", "bonds_to_the_slab_Å": {"C1–Si(s)": [1.93], "N4–Si(s)": [1.75]}, "own_bonds_Å": {"C1–H2": 1.1, "C1–H3": 1.1, "C1–N4": 1.47, "N4–H5": 1.02}, "bader_charge_e": -1.31, "bader_charges_e": {"C1": -0.29, "H2": 0.02, "H3": 0.02, "N4": -1.42, "H5": 0.36}, "work_function_eV": {"clean": 4.63, "with_it": 4.31}, "largest_move_of_a_slab_atom_Å": 0.51, "wavenumbers_cm-1": "128 175 298 397 528 604 724 999 1101 1146 1277 1405 2913 2982 3380", "poses_and_their_eV_above_it_on_the_structures_mesh": [["C to 1 Si; N to 1 Si", 0.0], ["C to 1 Si; N to 1 Si and 1 W", 0.08]], "structure_Å": "C1 0.00 0.00 1.73; H2 0.61 0.72 2.29; H3 -0.21 -0.88 2.37; N4 -1.23 0.63 1.25; H5 -1.53 1.47 1.76; Si(s) 0.88 -0.47 0.08; Si(s) -1.94 0.25 -0.31"}, "run_times": ["a search for a fragment's poses with the learned potential PET-MAD (89 atoms): 189 s on 16 vCPUs (AMD EPYC).", "relaxations with a learned potential, and not DFT (89 atoms): 13 s on one shared H100.", "rev-vdW-DF2 relaxation of a slab, 3 runs (84 to 89 atoms): 26 to 217 s each on 16 vCPUs (AMD EPYC, Intel Xeon).", "rev-vdW-DF2 single point on a slab, with a search for lower electronic states, 4 runs (84 to 89 atoms): 16 to 627 s each on 16 vCPUs (AMD EPYC, Intel Xeon).", "r²SCAN+rVV10 single point on a slab, with a search for lower electronic states, 2 runs (84 to 89 atoms): 82 to 99 s each on 16 vCPUs (AMD EPYC).", "optB88-vdW single point on a slab, with a search for lower electronic states, 2 runs (84 to 89 atoms): 29 to 57 s each on 16 vCPUs (AMD EPYC).", "RPBE single point on a slab, with a search for lower electronic states, 2 runs (84 to 89 atoms): 19 to 50 s each on 16 vCPUs (AMD EPYC, Intel Xeon).", "rev-vdW-DF2 force constants of an adsorbate by finite differences in the DFT code (89 atoms): 584 s on 16 vCPUs (AMD EPYC)."]}